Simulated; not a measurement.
{"property": "core-level binding energies and their shifts (XPS)", "surface": "bare Ru(0001)", "species": "APTES ((3-aminopropyl)triethoxysilane), adsorbed whole. Its N is bonded to 1 Ru of the surface; 1 of its H is bonded to 1 Ru of the surface; 2 of its O are each bonded to 1 Ru of the surface.", "structure_from": "r²SCAN+rVV10 in our DFT code relaxed it, after a search with a learned potential. It's the lowest structure found in which the adsorbate stays whole, and its reactions, which may lead lower, weren't searched for. In that functional it lies at -2.82 eV from the clean slab and the free adsorbate.", "series": ["Core levels after adsorption of APTES on the close-packed faces of bare metals, changing the metal", "Core levels after adsorption of APTES on the metals, nitrides and oxides that meet in selective deposition, changing the surface", "Core levels after adsorption of APTES on Ru(0001), changing how the surface is ended"], "slab": "The slab was cut from the bulk crystal, with 4 atomic layers. The lowest 2 are held at the bulk's places. Its pattern was then repeated in a wider cell. Here its cell has 100 Ru, N, 9 C, Si, 3 O and 23 H in all, on 1.57 nm², which makes 0.63 of the added species per nm².", "definition": "A binding energy is the energy that takes one electron out of that atom's core shell, with the other electrons relaxed and the nuclei held, as in the main line of an X-ray photoelectron spectrum (XPS). It counts from the Fermi level. For a shift from a gas, the clean face's work function is added. A shift is this line less the other, so that a positive one is a higher binding energy. Its initial-state part is the change in the depth of the shell's Kohn–Sham level without a hole, and its final-state part is the rest, which is negative where the hole is better screened. Satellites, multiplets and vibrations are left out.", "method": "Plane-wave PAW DFT in VASP 6.6.1, in r²SCAN, RPBE and PBEsol, all on that one structure, with a cutoff of 450 eV, real-space projectors, Gaussian smearing of 0.15 eV, a shifted 3×3 mesh, and the Coulomb kernel cut off across the vacuum. The PAW files are Ru, N_GW, C, Si_GW, O and H. Each energy is the difference of two self-consistent total energies, with and without the hole (ΔSCF). The hole is spherical and has no spin, and the rest of the core is frozen. The runs have no spin. The electron goes to the Fermi level. Our own classical correction, for a charge and its mirror image with the calculated dipole, takes out the repulsion of the hole's periodic images. Charges are Bader's, from critic2, and count the hole's own. They're only a rough guide to a shift, since a hole makes its atom's basin swell, and the border between two atoms of one element moves easily. So a species' gain of Bader electrons overstates what the hole draws from the slab, most of all where its atom is bonded to the surface. A bond here is a distance within about 0.4 Å of the sum of two covalent radii.", "scale": "The calculation gives only differences, so each functional is made to match one measured line of each element, which no shift depends on: Si 2p3/2 at 107.1 eV in SiH4 gas (our estimate from the 107.3 eV that Ozaki et al., 2016 give for Si 2p, which we take for the doublet's centre); O 1s at 539.9 eV in H2O gas (as given by Ozaki et al., 2016); N 1s at 405.52 eV in NH3 gas (as given by Jana and Herbert, 2023); C 1s at 290.84 eV in CH4 gas (as given by Wang and Chong, 2025); Ru 3d5/2 at 280 eV from the Fermi level in ruthenium (as given by the X-Ray Data Booklet).", "known_errors": "Our lab check was on faces of metals, clean and with atoms or small molecules. r²SCAN missed 19 measured shifts of the substrate's own top atoms by 0.07 eV on average, or 20% of their mean size (RPBE by 0.06 eV and PBEsol by 0.06 eV), and by 0.1 at most, and had the right sign in 15 of the 15 of 0.2 eV or more. It missed 34 binding energies by 0.20 eV on average, or 0.05% (RPBE by 0.26 eV and PBEsol by 0.27 eV), and by 0.7 at most. In a change of those from one species or surface to another it missed by 0.29 eV, or 23% of the changes' mean size. That met our own marks. It had no case like this one, with such a species on this sort of substrate, so these values' errors may be larger. On the molecules by which we chose the PAW files, r²SCAN's shifts differed on average from those of all-electron PySCF, whose whole core relaxes, by 0.18 eV for Si (7%; 6 molecules; 0.11 eV in the final-state part alone), 0.03 eV for O (2%; 8 molecules; 0.05 eV in the final-state part alone), 0.04 eV for N (1%; 8 molecules; 0.02 eV in the final-state part alone), 0.05 eV for C (1%; 10 molecules; 0.03 eV in the final-state part alone) and 0.34 eV for Ru (5%; 3 molecules; 0.07 eV in the final-state part alone). In tests on Al, Cu or Ru, a line moved by 0.02 eV on average and 0.07 at most with the holes twice as far apart, at the same coverage (6 holes, in PBEsol); by 0.01 eV on average and 0.02 at most with a finer k-mesh (6 holes, in PBEsol); by 0.04 eV on average and 0.14 at most with a cutoff of 600 eV and exact projectors (6 holes, in r²SCAN). At the top of a tall species the holes' distance moved one by 0.11 eV. No thicker slab of a metal was tested. No shift of a surface species from a free molecule was checked against measurements, and such a one also has the error of the face's vacuum level. The lines are for this coverage, and include the field of the species in the other cells. In three PBEsol tests outside metals, a quarter of the coverage moved a line by 0.14 to 0.37 eV, or 14 to 27% of the species' change to the vacuum level. A line also depends on its structure: bonds 0.02 Å shorter moved one molecule's Hf 4f by 0.22 eV.", "not_calculated": "The lines of 1 further sort of atom in or beside the species.", "substrate": {"about": "Its own lines are of a hole in a supercell of 96 atoms of the bulk crystal, at the slab's calculated lattice. The scales' crystals have lattices of their own, so even a pure metal's line can differ a little from the one that sets its scale.", "binding_energy_eV": {"Ru 3d5/2": {"r²SCAN": 279.99, "RPBE": 280.0, "PBEsol": 279.99}}, "clean_face's_work_function_eV": {"r²SCAN": 5.05, "RPBE": 4.87, "PBEsol": 5.17}, "work_function_with_the_species_in_r²SCAN_eV": 3.13}, "lines": [{"line": "Si 2p3/2", "atom": "Si1", "which_is": "Si in APTES, bonded to 3 O and C", "atoms_like_it_with_itself": 1, "bond_lengths_ang": {"O": [1.63, 1.65, 1.65], "C": [1.85]}, "height_over_the_clean_face's_outermost_heavy_atom_ang": 3.0, "binding_energy_eV": {"r²SCAN": 102.71, "RPBE": 102.56, "PBEsol": 102.45}, "shifts": [{"from": "free APTES's Si bonded to 3 O and C", "eV": {"r²SCAN": 0.92, "RPBE": 0.74, "PBEsol": 0.88}, "initial-state_part_in_r²SCAN_eV": 2.79, "final-state_part_in_r²SCAN_eV": -1.87}], "in_r²SCAN": {"bader_charge_without_and_with_the_hole_e": [3.08, 2.87], "species'_gain_of_bader_electrons_with_the_hole": 0.5, "correction_for_the_hole's_images_already_included_eV": -0.04}}, {"line": "O 1s", "atom": "O2", "which_is": "O in APTES, bonded to C and Si, and to Ru of the surface", "atoms_like_it_with_itself": 2, "bond_lengths_ang": {"C": [1.46], "Si": [1.65], "surface Ru": [2.32]}, "height_over_the_clean_face's_outermost_heavy_atom_ang": 2.4, "binding_energy_eV": {"r²SCAN": 532.88, "RPBE": 532.78, "PBEsol": 532.86}, "shifts": [{"from": "free APTES's O bonded to C and Si", "eV": {"r²SCAN": 0.62, "RPBE": 0.46, "PBEsol": 0.63}, "initial-state_part_in_r²SCAN_eV": 2.94, "final-state_part_in_r²SCAN_eV": -2.32}], "in_r²SCAN": {"bader_charge_without_and_with_the_hole_e": [-1.37, -0.82], "species'_gain_of_bader_electrons_with_the_hole": 0.41, "range_of_the_like_atoms'_initial-state_shifts_from_this_one_eV": [0.0, 0.07], "correction_for_the_hole's_images_already_included_eV": -0.02}}, {"line": "N 1s", "atom": "N3", "which_is": "N in APTES, bonded to 2 H and C, and to Ru of the surface", "atoms_like_it_with_itself": 1, "bond_lengths_ang": {"H": [1.02, 1.02], "C": [1.48], "surface Ru": [2.24]}, "height_over_the_clean_face's_outermost_heavy_atom_ang": 2.3, "binding_energy_eV": {"r²SCAN": 399.76, "RPBE": 399.75, "PBEsol": 399.75}, "shifts": [{"from": "free APTES's N bonded to 2 H and C", "eV": {"r²SCAN": 0.24, "RPBE": 0.11, "PBEsol": 0.31}, "initial-state_part_in_r²SCAN_eV": 3.28, "final-state_part_in_r²SCAN_eV": -3.04}], "in_r²SCAN": {"bader_charge_without_and_with_the_hole_e": [-1.18, -1.3], "species'_gain_of_bader_electrons_with_the_hole": 0.54, "correction_for_the_hole's_images_already_included_eV": -0.01}}, {"line": "C 1s", "atom": "C4", "which_is": "C in APTES, bonded to 2 H, C and Si", "atoms_like_it_with_itself": 1, "bond_lengths_ang": {"H": [1.1, 1.14], "C": [1.53], "Si": [1.85]}, "height_over_the_clean_face's_outermost_heavy_atom_ang": 2.7, "binding_energy_eV": {"r²SCAN": 284.53, "RPBE": 284.51, "PBEsol": 284.51}, "shifts": [{"from": "free APTES's C bonded to 2 H, C and Si", "eV": {"r²SCAN": 0.11, "RPBE": -0.05, "PBEsol": 0.12}, "initial-state_part_in_r²SCAN_eV": 2.67, "final-state_part_in_r²SCAN_eV": -2.56}], "in_r²SCAN": {"bader_charge_without_and_with_the_hole_e": [-0.81, -1.45], "species'_gain_of_bader_electrons_with_the_hole": 0.5, "correction_for_the_hole's_images_already_included_eV": -0.02}}, {"line": "O 1s", "atom": "O5", "which_is": "O in APTES, bonded to C and Si", "atoms_like_it_with_itself": 1, "bond_lengths_ang": {"C": [1.43], "Si": [1.63]}, "height_over_the_clean_face's_outermost_heavy_atom_ang": 4.6, "doubt": "With a hole in every cell the work function is under 2 eV, so the species probably draws too many electrons. In one such test, putting the holes twice as far apart cut those by 30%, and the line by 0.11 eV. The hole draws much of an electron from the slab, although it lies over 4 Å above the surface. That state may be weak in a spectrum, whose main line would then lie higher.", "binding_energy_eV": {"r²SCAN": 533.36, "RPBE": 533.24, "PBEsol": 533.28}, "shifts": [{"from": "free APTES's O bonded to C and Si", "eV": {"r²SCAN": 1.09, "RPBE": 0.91, "PBEsol": 1.04}, "initial-state_part_in_r²SCAN_eV": 2.55, "final-state_part_in_r²SCAN_eV": -1.46}], "in_r²SCAN": {"bader_charge_without_and_with_the_hole_e": [-1.4, -0.8], "species'_gain_of_bader_electrons_with_the_hole": 0.48, "correction_for_the_hole's_images_already_included_eV": -0.14}}, {"line": "C 1s", "atom": "C6", "which_is": "C in APTES, bonded to 2 H, O and C", "atoms_like_it_with_itself": 3, "bond_lengths_ang": {"H": [1.09, 1.1], "O": [1.45], "C": [1.5]}, "height_over_the_clean_face's_outermost_heavy_atom_ang": 3.0, "binding_energy_eV": {"r²SCAN": 286.65, "RPBE": 286.53, "PBEsol": 286.47}, "shifts": [{"from": "free APTES's C bonded to 2 H, O and C", "eV": {"r²SCAN": -0.19, "RPBE": -0.37, "PBEsol": -0.22}, "initial-state_part_in_r²SCAN_eV": 2.16, "final-state_part_in_r²SCAN_eV": -2.35}], "in_r²SCAN": {"bader_charge_without_and_with_the_hole_e": [0.48, -0.59], "species'_gain_of_bader_electrons_with_the_hole": 0.48, "range_of_the_like_atoms'_initial-state_shifts_from_this_one_eV": [-0.17, 0.33], "correction_for_the_hole's_images_already_included_eV": -0.03}}, {"line": "C 1s", "atom": "C7", "which_is": "C in APTES, bonded to 2 H, N and C", "atoms_like_it_with_itself": 1, "bond_lengths_ang": {"H": [1.1, 1.1], "N": [1.48], "C": [1.52]}, "height_over_the_clean_face's_outermost_heavy_atom_ang": 3.3, "binding_energy_eV": {"r²SCAN": 286.26, "RPBE": 286.21, "PBEsol": 286.16}, "shifts": [{"from": "free APTES's C bonded to 2 H, N and C", "eV": {"r²SCAN": 0.37, "RPBE": 0.2, "PBEsol": 0.36}, "initial-state_part_in_r²SCAN_eV": 2.49, "final-state_part_in_r²SCAN_eV": -2.12}], "in_r²SCAN": {"bader_charge_without_and_with_the_hole_e": [0.32, -0.78], "species'_gain_of_bader_electrons_with_the_hole": 0.48, "correction_for_the_hole's_images_already_included_eV": -0.03}}, {"line": "C 1s", "atom": "C8", "which_is": "C in APTES, bonded to 3 H and C", "atoms_like_it_with_itself": 2, "bond_lengths_ang": {"H": [1.09, 1.09, 1.1], "C": [1.5]}, "height_over_the_clean_face's_outermost_heavy_atom_ang": 3.5, "binding_energy_eV": {"r²SCAN": 285.1, "RPBE": 285.09, "PBEsol": 284.95}, "shifts": [{"from": "free APTES's C bonded to 3 H and C", "eV": {"r²SCAN": -0.18, "RPBE": -0.33, "PBEsol": -0.22}, "initial-state_part_in_r²SCAN_eV": 1.81, "final-state_part_in_r²SCAN_eV": -1.99}], "in_r²SCAN": {"bader_charge_without_and_with_the_hole_e": [-0.04, -1.12], "species'_gain_of_bader_electrons_with_the_hole": 0.38, "range_of_the_like_atoms'_initial-state_shifts_from_this_one_eV": [0.0, 0.13], "correction_for_the_hole's_images_already_included_eV": -0.05}}, {"line": "C 1s", "atom": "C9", "which_is": "C in APTES, bonded to 3 H and C", "atoms_like_it_with_itself": 1, "bond_lengths_ang": {"H": [1.09, 1.09, 1.09], "C": [1.51]}, "height_over_the_clean_face's_outermost_heavy_atom_ang": 6.8, "doubt": "The hole draws much of an electron from the slab, although it lies over 4 Å above the surface. That state may be weak in a spectrum, whose main line would then lie higher.", "binding_energy_eV": {"r²SCAN": 286.67, "RPBE": 286.45, "PBEsol": 286.48}, "shifts": [{"from": "free APTES's C bonded to 3 H and C", "eV": {"r²SCAN": 1.39, "RPBE": 1.03, "PBEsol": 1.31}, "initial-state_part_in_r²SCAN_eV": 2.35, "final-state_part_in_r²SCAN_eV": -0.96}], "in_r²SCAN": {"bader_charge_without_and_with_the_hole_e": [-0.01, -1.18], "species'_gain_of_bader_electrons_with_the_hole": 0.72, "correction_for_the_hole's_images_already_included_eV": -0.05}}, {"line": "Ru 3d5/2", "atom": "Ru10", "which_is": "surface Ru bonded to 9 Ru, and to N of the species", "atoms_like_it_with_itself": 1, "bond_lengths_ang": {"Ru": "2.61 to 2.75", "species N": [2.24]}, "height_over_the_clean_face's_outermost_heavy_atom_ang": 0.1, "binding_energy_eV": {"r²SCAN": 279.8, "RPBE": 279.81, "PBEsol": 279.84}, "shifts": [{"from": "the substrate's own line", "eV": {"r²SCAN": -0.19, "RPBE": -0.19, "PBEsol": -0.16}, "initial-state_part_in_r²SCAN_eV": -0.15, "final-state_part_in_r²SCAN_eV": -0.04}], "in_r²SCAN": {"bader_charge_without_and_with_the_hole_e": [0.1, -0.18], "correction_for_the_hole's_images_already_included_eV": 0.0}}, {"line": "Ru 3d5/2", "atom": "Ru11", "which_is": "surface Ru bonded to H and 9 Ru", "atoms_like_it_with_itself": 1, "bond_lengths_ang": {"H": [1.96], "Ru": "2.57 to 2.76"}, "height_over_the_clean_face's_outermost_heavy_atom_ang": 0.0, "binding_energy_eV": {"r²SCAN": 279.65, "RPBE": 279.66, "PBEsol": 279.69}, "shifts": [{"from": "the substrate's own line", "eV": {"r²SCAN": -0.35, "RPBE": -0.34, "PBEsol": -0.3}, "initial-state_part_in_r²SCAN_eV": -0.29, "final-state_part_in_r²SCAN_eV": -0.06}], "in_r²SCAN": {"bader_charge_without_and_with_the_hole_e": [-0.02, -0.28], "correction_for_the_hole's_images_already_included_eV": 0.0}}, {"line": "Ru 3d5/2", "atom": "Ru12", "which_is": "surface Ru bonded to 9 Ru, and to O of the species", "atoms_like_it_with_itself": 2, "bond_lengths_ang": {"Ru": "2.59 to 2.76", "species O": [2.31]}, "height_over_the_clean_face's_outermost_heavy_atom_ang": 0.1, "binding_energy_eV": {"r²SCAN": 279.75, "RPBE": 279.75, "PBEsol": 279.79}, "shifts": [{"from": "the substrate's own line", "eV": {"r²SCAN": -0.25, "RPBE": -0.25, "PBEsol": -0.21}, "initial-state_part_in_r²SCAN_eV": -0.18, "final-state_part_in_r²SCAN_eV": -0.07}], "in_r²SCAN": {"bader_charge_without_and_with_the_hole_e": [0.07, -0.2], "correction_for_the_hole's_images_already_included_eV": 0.0}}], "agreement_of_the_functionals": {"shifts_whose_sign_they_agree_on": 11, "shifts_whose_sign_they_disagree_on": 0, "other_shifts_within_0.1_eV_of_zero_in_one_or_more": 1, "their_mean_span": "0.16 eV, or 32% of the shifts' mean size"}, "clean_face's_top_atoms'_binding_energies_in_r²SCAN_eV": ["Ru bonded to 9 Ru, 0.0 Å deep: 279.65", "Ru bonded to 12 Ru, 2.0 Å deep: 280.16"], "structure": {"about": "In Å, with z along the outward normal. The atoms with lines are numbered, and the rest of the species and the slab's nearest atoms follow.", "cell_ang": [[13.485, 0.0, 0.0], [-6.743, 11.678, 0.0], [0.0, 0.0, 24.0]], "atoms": ["Si1 0.00 0.00 0.00", "O2 1.35 0.68 -0.66", "N3 1.57 -4.44 -0.74", "C4 -0.02 -1.81 -0.35", "O5 0.09 0.36 1.59", "C6 -2.20 1.64 0.02", "C7 0.50 -4.23 0.26", "C8 3.46 0.79 0.52", "C9 -0.02 -0.54 3.81", "Ru10 1.37 -4.21 -2.96", "Ru11 0.01 -1.87 -3.01", "Ru12 -1.36 0.51 -2.97", "C 0.44 -2.78 0.74", "C 2.26 1.56 0.06", "O -1.36 0.67 -0.66", "C -3.51 1.01 0.41", "C -0.81 -0.10 2.60", "H 2.42 -3.94 -0.47", "H 1.83 -5.43 -0.74", "H -0.45 -4.53 -0.19", "H 0.68 -4.88 1.13", "H -0.25 -2.74 1.58", "H 1.42 -2.49 1.12", "H -1.02 -2.11 -0.71", "H 0.74 -1.95 -1.18", "H 2.54 2.35 -0.66", "H 1.72 2.03 0.88", "H 3.97 0.31 -0.32", "H 3.18 0.03 1.25", "H 4.18 1.47 0.99", "H -2.35 2.47 -0.69", "H -1.65 2.04 0.87", "H -3.37 0.19 1.12", "H -4.03 0.62 -0.47", "H -4.16 1.77 0.86", "H -1.48 0.73 2.86", "H -1.44 -0.91 2.22", "H 0.63 -1.37 3.56", "H -0.70 -0.86 4.61", "H 0.59 0.28 4.18", "Ru 1.40 0.52 -2.97", "Ru -2.69 2.85 -3.04", "Ru 2.73 2.85 -3.03", "Ru -4.06 0.48 -3.03", "Ru 0.02 -3.41 -5.06", "Ru -1.33 -1.06 -5.06", "Ru 1.37 -1.06 -5.06", "Ru -2.68 1.26 -5.07", "Ru 0.02 1.27 -5.05", "Ru 1.37 -5.74 -5.07", "Ru 2.71 -3.40 -5.07", "Ru -1.37 -4.21 -3.03", "Ru 4.10 0.48 -3.03", "Ru 2.74 -6.55 -3.04", "Ru 0.01 -6.55 -3.03", "Ru 4.10 -4.17 -3.03", "Ru -2.72 -1.86 -3.03", "Ru 0.02 2.87 -3.04", "Ru 2.77 -1.85 -3.03"]}, "run_times": ["the ground state of a slab in VASP, in PBEsol and then RPBE and then r²SCAN (137 atoms): 3,997 s on 16 vCPUs (AMD EPYC).", "a core hole of a slab in VASP, in PBEsol and then RPBE and then r²SCAN, 12 runs (137 atoms): 4,924 to 8,073 s each on 16 vCPUs (AMD EPYC, Intel Xeon)."]}